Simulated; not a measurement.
{"formula": "RbSrZnCl5", "space_group": "C2/c", "property": "electric field gradients and quadrupole couplings", "method": {"name": "r²SCAN+rVV10", "program": "dft", "known_error": "In our tests on 74 crystals, 83 quadrupole couplings of various elements lay typically 10% from the measured ones, and within 25% four times in five, though small ones can be far off."}, "notes": ["The gradients are for atoms at rest. Vzz is the tensor's principal value of largest size. A coupling is the size of eQVzz/h, for the isotope's tabulated quadrupole moment Q (Stone, IAEA, INDC(NDS)-0833, 2021). A site's number counts its element's sites in the structure's order.", "The remaining notes are on the crystal's structure and ground state.", "The gap of a halide in r²SCAN+rVV10 is typically 25 to 35% too narrow, by our tests."], "caution": "Some of these results are doubtful; see the notes after them.", "structure": {"cell": {"a": 9.032, "b": 12.286, "c": 9.808, "beta": 112.86}, "sites": [["Rb", "4e", 0, 0.3556, 0.25], ["Sr", "4a", 0, 0, 0], ["Zn", "4e", 0, 0.6852, 0.25], ["Cl", "4e", 0, 0.1021, 0.25], ["Cl", "8f", 0.1232, 0.2109, 0.6344], ["Cl", "8f", 0.17, 0.423, 0.9341]], "relaxed_in": "r²SCAN+rVV10", "starting_structure": "a calculated one from the Alexandria database"}, "values": {"sites": {"Rb": {"Vzz_1e21_V_per_m2": 4.65, "asymmetry": 0.65, "isotope": "87Rb", "quadrupole_coupling_size_MHz": 15.0, "highest_NQR_line_MHz": 8.02}, "Sr": {"Vzz_1e21_V_per_m2": -7.08, "asymmetry": 0.22, "isotope": "87Sr", "quadrupole_coupling_size_MHz": 52.2, "highest_NQR_line_MHz": 8.67}, "Zn": {"Vzz_1e21_V_per_m2": 1.2, "asymmetry": 0.88, "isotope": "67Zn", "quadrupole_coupling_size_MHz": 3.53, "highest_NQR_line_MHz": 0.95}, "Cl1": {"Vzz_1e21_V_per_m2": -1.43, "asymmetry": 0.58, "Vzz_axis": "at 88° to its shortest bond (to Sr)", "isotope": "35Cl", "quadrupole_coupling_size_MHz": 2.82, "highest_NQR_line_MHz": 1.49}, "Cl2": {"Vzz_1e21_V_per_m2": 10.5, "asymmetry": 0.16, "Vzz_axis": "towards a neighbouring Zn", "isotope": "35Cl", "quadrupole_coupling_size_MHz": 20.7, "highest_NQR_line_MHz": 10.4}, "Cl3": {"Vzz_1e21_V_per_m2": 10.3, "asymmetry": 0.11, "Vzz_axis": "towards a neighbouring Zn", "isotope": "35Cl", "quadrupole_coupling_size_MHz": 20.4, "highest_NQR_line_MHz": 10.2}}}, "ground_state": {"method": "r²SCAN+rVV10", "program": "dft", "energy_above_hull_meV_per_atom": 56, "magnetic_order": "none"}, "notes_on_the_results": {"notes": ["By Löwdin's projections, Cl1's p orbital along the axis of Vzz holds 1.88 electrons, and the two across it 1.85 each on average; Cl2's p orbital along the axis of Vzz holds 1.80 electrons, and the two across it 1.93 each on average; Cl3's p orbital along the axis of Vzz holds 1.80 electrons, and the two across it 1.93 each on average. These counts move charge from anions to cations, so they compare only between sites with like neighbours, and to about 0.03 electron. In our tests an imbalance of under 0.2 electron followed the gradient poorly.", "Where the asymmetry is near 1, Vzz's sign and axis say little."]}, "run_times": {"this_property": ["r²SCAN+rVV10 single point with electric field gradients (16 atoms, 84 k-points): 11 s on 16 vCPUs (AMD EPYC).", "r²SCAN+rVV10 single point (16 atoms, 84 k-points): 38 s on 16 vCPUs (Intel Xeon).", "Together these used 13 vCPU-minutes."]}}